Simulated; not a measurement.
{"formula": "Hf2N2S", "space_group": "P6_3/mmc", "property": "phonon spectrum", "method": {"name": "harmonic phonons by finite displacements in r²SCAN", "program": "The DFT code for the forces and phonopy 4.13 for the interpolation, with our own scripts for the force constants and sums", "known_error": "In our tests of r²SCAN on insulators without moments, the highest optical frequency at Γ, without any longitudinal shift, was typically 1.3% from the measured one (91 crystals) and the entropy at 298 K 1.2% (62), with nine in ten within about 6 and 4%, but one soft polar mode was 30% too low."}, "notes": ["The force constants are from frozen waves at 4 distinct wavevectors, on a superlattice that is at least 7 Å across.", "The LO–TO splitting is from Born charges and ε∞ found by perturbation theory with r²SCAN.", "The optical frequencies at Γ are without the shift of the longitudinal modes.", "On a superlattice under 10 Å across the displacements may be off by 5% or more, since it has few of the long waves on which they rest.", "The sums over the modes are given whether or not the crystal survives to each temperature, and leave out anharmonicity and thermal expansion.", "An instability between the calculated wavevectors could be missed, as could a weak one to a uniform strain.", "The Debye temperature is that of a Debye spectrum with the same mean frequency, and can lie far from the usual one, which rests on the sound waves.", "The dispersion's lines are in the reciprocal axes of the conventional cell, and run from Γ up to the wave that doubles the primitive cell. A point with * is interpolated, which is least sure for the lowest branches, and can make a real mode imaginary. At ζ = 0 the longitudinal modes have their shift for that direction. On a superlattice under 10 Å across, a low mode with * can be off by half or more, as one was in our test of HfVGe.", "The values leave out spin–orbit coupling.", "The remaining notes are on the crystal's structure and ground state.", "The gap in r²SCAN is typically 20 to 30% too narrow, by our tests."], "values": {"has_imaginary_modes": false, "highest_frequency_cm-1": 722, "optical_frequencies_at_gamma_cm-1": [51, 51, 109, 111, 111, 118, 118, 164, 201, 218, 218, 218, 218, 234, 342, 530, 530, 531, 531, 539, 600, 600, 616, 616, 617, 617, 644], "highest_longitudinal_frequency_at_gamma_cm-1": 699, "frequencies_at_zone_boundary_cm-1": {"A": [35, 35, 35, 35, 68, 68, 115, 115, 115, 115, 187, 187, 218, 218, 218, 218, 341, 341, 531, 531, 531, 531, 600, 600, 616, 616, 616, 616, 643, 643], "M": [96, 104, 105, 128, 129, 135, 144, 147, 202, 212, 219, 229, 234, 242, 256, 263, 274, 286, 448, 454, 456, 464, 497, 500, 614, 616, 677, 686, 719, 721], "L": [100, 100, 116, 116, 132, 132, 146, 146, 210, 210, 223, 223, 238, 238, 256, 256, 283, 283, 451, 451, 460, 460, 499, 499, 615, 615, 681, 681, 720, 720]}, "dispersion_cm-1": {"(ζ, 0, 0)": {"ζ = 0": [0, 0, 0, 51, 51, 109, 111, 111, 118, 118, 164, 201, 218, 218, 218, 234, 250, 342, 530, 530, 531, 539, 600, 600, 616, 616, 617, 617, 644, 699], "ζ = 1/4*": [68, 69, 81, 100, 118, 130, 135, 139, 176, 178, 182, 194, 226, 230, 248, 250, 265, 269, 480, 491, 493, 500, 518, 543, 615, 617, 660, 681, 697, 720], "ζ = 1/2": [96, 104, 105, 128, 129, 135, 144, 147, 202, 212, 219, 229, 234, 242, 256, 263, 274, 286, 448, 454, 456, 464, 497, 500, 614, 616, 677, 686, 719, 721]}, "(ζ, ζ, 0)": {"ζ = 0": [0, 0, 0, 51, 51, 109, 111, 111, 118, 118, 164, 201, 218, 218, 218, 234, 250, 342, 530, 530, 531, 539, 600, 600, 616, 616, 617, 617, 644, 699], "ζ = 1/3*": [114, 114, 124, 124, 137, 171, 184, 194, 195, 195, 201, 201, 257, 260, 260, 264, 268, 268, 450, 450, 457, 457, 522, 533, 653, 653, 659, 659, 672, 675], "ζ = 1/2": [96, 104, 105, 128, 129, 135, 144, 147, 202, 212, 219, 229, 234, 242, 256, 263, 274, 286, 448, 454, 456, 464, 497, 500, 614, 616, 677, 686, 719, 721]}, "(0, 0, ζ)": {"ζ = 0": [0, 0, 0, 51, 51, 109, 111, 111, 118, 118, 164, 201, 218, 218, 218, 218, 341, 342, 530, 530, 531, 531, 600, 600, 616, 616, 617, 617, 643, 644], "ζ = 1/4*": [18, 18, 35, 47, 47, 96, 112, 112, 117, 117, 173, 198, 218, 218, 218, 218, 341, 342, 530, 530, 531, 531, 600, 600, 616, 616, 617, 617, 643, 644], "ζ = 1/2": [35, 35, 35, 35, 68, 68, 115, 115, 115, 115, 187, 187, 218, 218, 218, 218, 341, 341, 531, 531, 531, 531, 600, 600, 616, 616, 616, 616, 643, 643]}}, "density_of_states": {"bin_width_cm-1": 40, "percent_of_modes": [0, 3, 10, 12, 9, 11, 14, 1, 0, 0, 0, 8, 9, 3, 1, 7, 6, 7, 0]}, "mean_frequency_cm-1": 339, "mean_frequency_by_element_cm-1": {"Hf": 154, "N": 564, "S": 259}, "debye_temperature_of_the_mean_frequency_K": 651, "widest_gap_cm-1": 102, "branch_groups": [{"branches": 18, "range_cm-1": [0, 342], "kinetic_energy_percent": {"Hf": 65, "S": 32}}, {"branches": 12, "range_cm-1": [444, 722], "kinetic_energy_percent": {"N": 96}}], "zero_point_energy_meV_per_atom": 63.1, "vibrational_free_energy_meV_per_atom": {"50 K": 63, "100 K": 61, "200 K": 51, "298 K": 32, "600 K": -60, "1000 K": -239}, "vibrational_entropy_J_per_K_mol_atoms": {"50 K": 1.5, "100 K": 5.7, "200 K": 14.3, "298 K": 21.4, "600 K": 36.5, "1000 K": 48.7}, "isochoric_heat_capacity_J_per_K_mol_atoms": {"50 K": 3.5, "100 K": 9.1, "200 K": 15.8, "298 K": 19.4, "600 K": 23.2, "1000 K": 24.3}, "isochoric_specific_heat_at_298_K_J_per_g_K": 0.233, "mean_on_site_force_constant_N_per_m": {"Hf": 311, "N": 275, "S": 133}, "rms_displacement_along_one_axis_at_298_K_Å": {"Hf": 0.056, "N": 0.065, "S": 0.068}, "rms_displacement_along_one_axis_at_0_K_Å": {"Hf": 0.027, "N": 0.049, "S": 0.046}, "rms_displacement_by_axis_at_298_K_Å": {"Hf": {"c": 0.058, "perpendicular to c": 0.055}, "N": {"c": 0.065, "perpendicular to c": 0.064}, "S": {"c": 0.067, "perpendicular to c": 0.069}}}, "structure": {"cell": {"a": 3.581, "c": 12.791}, "sites": [["Hf", "4f", "1/3", "2/3", 0.1021], ["N", "4f", "1/3", "2/3", 0.5678], ["S", "2b", 0, 0, 0.25]], "relaxed_in": "r²SCAN", "starting_structure": "a calculated one from the Open Quantum Materials Database"}, "ground_state": {"method": "r²SCAN", "program": "dft", "energy_above_hull_meV_per_atom": 0, "magnetic_order": "none"}, "notes_on_the_results": {"notes": ["The zone's boundary is listed only where a wave doubles the cell. The softest mode there has 89% of its kinetic energy on Hf, and moves the atoms mostly perpendicular to c."]}, "run_times": {"this_property": ["r²SCAN single point (10 atoms, 400 k-points): 16 s on 4 vCPUs (Intel Xeon).", "r²SCAN single point, 20 runs: from 14 s (10 atoms, 400 k-points) to 74 s (20 atoms, 200 k-points) on 16 vCPUs, summing to 13 min.", "r²SCAN DFPT permittivity and Born charges with their ground state (10 atoms, 192 k-points, further k-points of its own for the field's response): 11 s on 16 vCPUs (AMD EPYC).", "phonopy, phonon spectrum and thermal properties from given force constants (10 atoms): 2 s on 4 vCPUs (AMD EPYC).", "phonopy, phonon density of states from given force constants (10 atoms): 1 s on 4 vCPUs (AMD EPYC).", "phonopy, phonon dispersion from given force constants (10 atoms): 1 s on 4 vCPUs (AMD EPYC).", "Together these used 3.4 vCPU-hours."]}}